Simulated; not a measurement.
{"formula": "Ag5Zn8", "space_group": "I-43m", "property": "relaxed structure and formation energy", "method": {"name": "r²SCAN", "program": "dft", "known_error": "On alloys and other crystals with few anions or none in our tests, it missed measured formation enthalpies by 0.05 eV per atom and volumes by 1.5% on average. Its competing phases and elements may have used one too. Put on one zero, their energies agreed within 0.13 meV per atom in nine of ten, but about one magnetic run in fifty ended in another state."}, "notes": ["A learned potential took the relaxation's first steps, and DFT finished it. No distortion of lower symmetry was looked for, except any that an order of spins or orbitals brings, so the crystal may be unstable against one.", "The hull is built from a list of measured and predicted phases of these elements, in the same method. Most of those were relaxed by a learned potential and then loosely by DFT, which in a few left the potential's cell as it was.", "In our tests the cohesive energies of 22 transition metals missed by 0.4 eV per atom on average, and a compound carries its elements' errors in proportion.", "The states at the Fermi level are averaged over about 0.1 eV.", "A label such as Ag1 counts that element's sites, in the structure's order.", "The formation energy is relative to fcc Ag and hcp Zn.", "Our list of phases has no other structure of this formula, so none was compared."], "structure": {"cell": {"a": 9.29}, "sites": [["Ag", "8c", 0.1796, 0.1796, 0.1796], ["Ag", "12e", 0.3537, 0, 0], ["Zn", "8c", 0.391, 0.391, 0.391], ["Zn", "24g", 0.1856, 0.1856, 0.4703]], "relaxed_in": "r²SCAN", "before_relaxation": {"source": "a measured one from the Crystallography Open Database", "space_group": "I-43m", "cell": {"a": 9.33}, "sites": [["Ag", "8c", 0.172, 0.172, 0.172], ["Ag", "12e", 0.3558, 0, 0], ["Zn", "8c", 0.3911, 0.3911, 0.3911], ["Zn", "24g", 0.1872, 0.1872, 0.4634]]}}, "values": {"formation_energy_eV_per_atom": -0.033, "energy_above_hull_meV_per_atom": 16, "cohesive_energy_eV_per_atom": 2.04, "band_gap_eV": 0.0, "states_at_fermi_level_per_eV_per_atom": 0.13, "unenhanced_sommerfeld_coefficient_mJ_per_K2_per_mol_of_atoms": 0.3, "density_g_per_cm3": 8.8, "volume_Å3_per_atom": 15.42, "magnetic_order": "none", "dimensions_of_bonding": 3, "is_polar": false, "nearest_neighbours_Å": {"Ag–Zn": 2.63}, "neighbours": {"Ag1": "9 Zn (3 at 2.63, 3 at 2.70 and 3 at 2.84 Å) and 3 Ag at 2.86 Å [distorted icosahedron]", "Ag2": "10 Zn at 2.67 to 2.96 Å and 3 Ag (1 at 2.72 and 2 at 2.86 Å)", "Zn1": "6 Ag (3 at 2.69 and 3 at 2.84 Å) and 6 Zn (3 at 2.80 and 3 at 2.86 Å) [icosahedron]", "Zn2": "6 Ag at 2.63 to 2.96 Å and 5 Zn (4 at 2.74 and 1 at 2.80 Å)"}, "lowest_mixture_of_other_formulas": [{"formula": "AgZn2", "space_group": "Fd-3m", "share_of_atoms": 0.6, "formation_energy_eV_per_atom": -0.048, "structure_is_by_analogy": true}, {"formula": "Ag6Zn7", "space_group": "R-3m", "share_of_atoms": 0.4, "formation_energy_eV_per_atom": -0.052, "structure_is_from": "Alexandria"}], "energy_above_that_mixture_meV_per_atom": 16}, "measured": ["Measured at an unlisted temperature: a = 9.330 Å (Wyckoff, The Structure of Crystals, second edition, 1931; COD 5910015). Cells that old were often given in kX units, and so may be 0.2% too short. The relaxed volume is 1.3% smaller. In the measured cell, the relaxed fractional coordinates put every atom within 0.13 Å of its measured place.", "Measured: band gap 0 eV (metallic, no gap).", "Measured: formation enthalpy -103 kJ/mol (298 K).", "Measured: formation enthalpy -59.8 kJ/mol (γ-brass, 298 K).", "Measured: volume 15.62 Å³/atom (diffraction)."], "notes_on_the_results": {"notes": ["The relaxed crystal is itself among the listed phases, one from the Materials Project, and the Materials Project or the COD lists a sample in its space group.", "No lower state came from starting with parallel spins."]}, "run_times": {"relaxation_and_ground_state": ["The learned potential PET-MAD, first guess at the structure, which DFT may not use (26 atoms): 12 s on 4 vCPUs (AMD EPYC).", "r²SCAN single point, 5 runs (26 atoms): from 23 s (5×5×5 k-mesh, light settings) to 50 s (5×5×5 k-mesh, spin-polarised, light settings) on 4 vCPUs (Intel Xeon), summing to 3.1 min.", "r²SCAN relaxation (26 atoms, 5×5×5 k-mesh, 5 steps): 14 s on 16 vCPUs (AMD EPYC).", "r²SCAN single point with band energies (26 atoms, 5×5×5 k-mesh, bands at 29 k-points): 73 s on 4 vCPUs (Intel Xeon 6975P-C).", "Together these used 22 vCPU-minutes."]}}